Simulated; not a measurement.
{"formula": "Tl2Sr(SeO4)2", "space_group": "R-3m", "property": "Seebeck coefficient against doping and temperature", "of": {"carriers": "holes"}, "method": {"name": "Boltzmann equation at a constant relaxation time, on r²SCAN's bands with spin–orbit coupling", "program": "The DFT code and BoltzTraP2 26.3.1", "known_error": "In our only tests with gaps over 1 eV in r²SCAN, on three oxides and TiCoSb, whose gaps reach 2.2 eV, it fell short of all 14 measured coefficients, typically by a third."}, "notes": ["BoltzTraP2 interpolated the bands from 183 k-points that symmetry leaves distinct, and misses further points near the edges by about 1 meV.", "Each mass is that of one parabolic band with as many holes and the same conductivity or Seebeck coefficient.", "The values without an axis are for grains of all orientations side by side.", "While one sign of carrier conducts, the coefficient depends on how the relaxation time changes with energy, and not on its length. The second set of values has scattering in proportion to the density of states, which in doped crystals missed measurements by more, nearly always falling short, and sometimes had the wrong sign.", "Doping only moves the Fermi level in the static crystal's bands, which is crude at 10²¹ per cm³. Phonon drag and polarons are left out, and whether the crystal can be so doped or so heated isn't calculated.", "The remaining notes are on the crystal's structure and ground state.", "The gap in r²SCAN is typically 20 to 30% too narrow, by our tests."], "caution": "Some of these results are doubtful; see the notes after them.", "values": {"net_doping_per_cm3": [1e+18, 1e+19, 1e+20, 1e+21], "seebeck_coefficient_microvolt_per_K": {"300 K": [790, 591, 393, 201], "600 K": [847, 649, 450, 252], "900 K": [864, 666, 467, 267]}, "seebeck_coefficient_with_scattering_by_density_of_states_microvolt_per_K": {"300 K": [769, 571, 375, 196], "600 K": [869, 671, 473, 278], "900 K": [888, 689, 491, 291]}, "seebeck_coefficient_by_axis_microvolt_per_K": {"a": {"300 K": [817, 618, 420, 225], "600 K": [861, 663, 464, 264], "900 K": [872, 674, 475, 274]}, "c": {"300 K": [753, 554, 356, 162], "600 K": [817, 618, 420, 223], "900 K": [843, 645, 446, 247]}}, "conductivity_over_relaxation_time_1e18_per_ohm_m_s": {"300 K": [0.0066, 0.066, 0.66, 6.1], "600 K": [0.0054, 0.054, 0.54, 5.3], "900 K": [0.0048, 0.048, 0.48, 4.7]}, "conductivity_over_relaxation_time_by_axis_1e18_per_ohm_m_s": {"a": {"300 K": [0.0057, 0.057, 0.57, 5.7], "600 K": [0.0056, 0.056, 0.56, 5.5], "900 K": [0.0052, 0.052, 0.52, 5.1]}, "c": {"300 K": [0.0085, 0.084, 0.83, 7.0], "600 K": [0.0052, 0.052, 0.52, 4.8], "900 K": [0.0041, 0.041, 0.41, 3.9]}}, "fermi_level_below_the_valence_band_top_eV": {"300 K": [-0.18, -0.12, -0.06, 0.0], "600 K": [-0.41, -0.29, -0.17, -0.05], "900 K": [-0.65, -0.47, -0.29, -0.11]}, "conductivity_mass_in_electron_masses": {"300 K": [4.2, 4.2, 4.3, 4.6], "600 K": [5.2, 5.2, 5.2, 5.3], "900 K": [5.9, 5.9, 5.9, 6.0]}, "seebeck_mass_in_electron_masses": {"300 K": [9.9, 9.9, 9.9, 9.7], "600 K": [7.7, 7.7, 7.7, 7.4], "900 K": [5.9, 5.9, 5.9, 5.6]}, "highest_power_factor_over_relaxation_time_1e10_W_per_m_K2_s": {"300 K": 25, "600 K": 33, "900 K": 33}, "doping_at_that_power_factor_per_cm3": {"300 K": 1e+21, "600 K": 1e+21, "900 K": 1e+21}, "seebeck_coefficient_at_that_power_factor_microvolt_per_K": {"300 K": 201, "600 K": 252, "900 K": 267}, "gap_of_these_bands_eV": 4.17}, "structure": {"cell": {"a": 5.749, "c": 22.287}, "sites": [["Tl", "6c", 0, 0, 0.2017], ["Sr", "3a", 0, 0, 0], ["Se", "6c", 0, 0, 0.3954], ["O", "6c", 0, 0, 0.3216], ["O", "18h", 0.1566, 0.8434, 0.5802]], "relaxed_in": "r²SCAN", "starting_structure": "a calculated one from the Materials Cloud three-dimensional crystals database, as copied in the data set Massive Atomic Diversity"}, "ground_state": {"method": "r²SCAN", "program": "dft", "energy_above_hull_meV_per_atom": 0, "magnetic_order": "none"}, "notes_on_the_results": {"notes": ["The bands have a gap of 4.17 eV, against a gap of 4.24 eV without spin–orbit coupling.", "Within 0.3 eV of their top, the valence bands have maxima at the zone-boundary point k = (0, 0.5, 1) (3 valleys) and at a point near k = (0.31, 0.38, 0.47) (2 valleys, 0.05 eV lower). Here k is in the reciprocal axes of the conventional cell. Valleys with a barrier of under 15 meV between them count as one.", "The highest power factor is sought among the dopings of 10¹⁷ to 10²¹ per cm³ that give the coefficient the carriers' own sign, and leave the Fermi level within 0.5 eV of the gap. At 300, 600 and 900 K it is still rising at one of those limits."]}, "run_times": {"this_property": ["r²SCAN+SOC single point with band energies, 3 runs (13 atoms, 49 k-points): from 13 s (bands at 28 k-points) to 25 s (bands at 154 k-points) on 16 vCPUs, summing to 54 s.", "BoltzTraP2, band interpolation and Boltzmann transport (13 atoms, 12 bands, 183 irreducible k-points): 7 s on 4 vCPUs (AMD EPYC).", "BoltzTraP2, band interpolation and search for valleys (13 atoms, 12 bands, 183 irreducible k-points): 3 s on 4 vCPUs (AMD EPYC).", "Together these used 15 vCPU-minutes."]}}